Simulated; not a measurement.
{"formula": "CaVF6", "space_group": "C2/m", "property": "magnetic ordering temperature, exchange couplings and magnons", "method": {"name": "r²SCAN+U (U = 1 eV on V) fit to collinear orders' energies, with a classical Monte Carlo", "program": "The DFT code and UppASD 6.0.2", "known_error": "On oxides and fluorides with a U it was mostly too low, and came within a quarter of the measured ordering temperature for 7 of 9 in our first test but only 1 of 11 in a second, where it gave 0.1 to 2 times the measured one, and it was far too high for a ferromagnetic iodide."}, "notes": ["These values belong to the calculated collinear order, which may well not be the real one, and another order would have others.", "The couplings are from the energies of collinear orders, with the relaxed crystal held. 18 runs were made, in cells of up to 32 atoms. The k-meshes have 16 to 36 points.", "The Curie–Weiss temperature is much rougher than an ordering temperature, and can have the wrong sign where couplings compete.", "A coupling's neighbours are the number of such pairs that an atom of its first site has, on average.", "With the same couplings, quantum spins S would have mean-field and Curie–Weiss temperatures (S + 1)/S times as large as these classical ones.", "With a U the couplings and magnons may still be too strong. Classical spins order too low, which can hide that in the temperature.", "The remaining notes are on the crystal's structure and ground state.", "In our tests on five chlorides and bromides, the gap in r²SCAN with a U was up to 1.5 eV too narrow. We have tested no fluoride, whose gap may be several eV too narrow.", "r²SCAN+U can choose the wrong magnetic order, or give one to a crystal that really has none.", "A U can give moments to a compound with one d electron that really has none, as it does the metal SrVO₃, and VO₂, whose ions really pair."], "caution": "The crystal's structure or ground state is in some doubt; see the notes after the results.", "structure": {"cell": {"a": 9.692, "b": 5.831, "c": 5.559, "beta": 125.15}, "sites": [["Ca", "2a", 0, 0, 0], ["V", "2d", 0, 0.5, 0.5], ["F", "4i", 0.2748, 0, 0.3705], ["F", "8j", 0.0464, 0.274, 0.767]], "relaxed_in": "r²SCAN+U (U = 1 eV on V)", "starting_structure": "a calculated one from the Open Quantum Materials Database"}, "values": {"curie_temperature_K": 0.78, "mean_field_temperature_K": 1.0, "curie_weiss_temperature_K": 1.0, "model_keeps_the_order": true, "magnon_bandwidth_meV": 0.9, "spin_wave_stiffness_meV_Å2": 2.6, "exchange_stiffness_pJ_per_m": 0.01, "mean_spins_with_what_they_induce_μB": {"V": 1.0}, "chief_couplings": [{"pair": "V–V", "distance_Å": 5.56, "neighbours": 2, "J_meV": 0.02}, {"pair": "V–V", "distance_Å": 5.65, "neighbours": 4, "J_meV": 0.04}, {"pair": "V–V", "distance_Å": 5.65, "neighbours": 4, "J_meV": 0.02}, {"pair": "V–V", "distance_Å": 5.83, "neighbours": 2, "J_meV": 0.0}, {"pair": "V–V", "distance_Å": 7.92, "neighbours": 2, "J_meV": 0.0}, {"pair": "V–V", "distance_Å": 8.06, "neighbours": 4, "J_meV": 0.0}]}, "ground_state": {"method": "r²SCAN+U", "program": "dft", "energy_above_hull_meV_per_atom": 0, "magnetic_order": "ferromagnetic", "kind_of_order_is_decided_in_this_method": false}, "notes_on_the_results": {"notes": ["They are fitted to E = −Σ J e·e over pairs of unit vectors, so a positive J favours parallel spins. There are 6 couplings, out to 8.1 Å, which take in those of longer bonds. The fit misses the energies by 0.00 meV per spin, where those energies span 0.23 meV per spin.", "All of one atom's couplings add up to: V +0.26 meV.", "In the model this order is stable against every small turn, so no spiral, canting or other order lies lower.", "The magnons are from linear spin-wave theory without anisotropy. Their stiffness is the geometric mean of three principal values that run from 1.9 to 3.8 meV Å².", "The remaining notes are on the crystal's structure and ground state.", "The crystal's relaxation moved far from the starting structure.", "The magnetic order is undecided, since the lowest states are too close to rank with confidence.", "The gap depends on the order: in r²SCAN+U and on the same k-points, another state, with opposed spins and no net moment, has a gap that is 0.06 eV wider."]}, "run_times": {"this_property": ["r²SCAN+U single point, 10 runs (16 atoms, spin-polarised): from 14 s to 33 s (both of those: 32 k-points) on 4 vCPUs (Intel Xeon), summing to 3.8 min.", "r²SCAN+U single point, 8 runs (32 atoms, spin-polarised): from 8 s (18 k-points) to 18 s (16 k-points) on 16 vCPUs, summing to 89 s.", "UppASD, classical Heisenberg Monte Carlo temperature scan with the model's ground state and spin waves (1 spin and 9 couplings per cell, supercells of some thousands of spins): 19 s on 16 vCPUs (AMD EPYC).", "Together these used 44 vCPU-minutes."]}}